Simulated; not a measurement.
{"formula": "Sr2IrPt3Ge4", "space_group": "P-4m2", "property": "Bader charges", "method": {"name": "r²SCAN, with Bader's analysis of the density", "program": "our DFT code", "known_error": "In our tests on over 100 crystals, our DFT code's and VASP's mean charges of an element differed by 0.01 e in the median, and by about 0.3 e at most, in perchlorates, where our DFT code's match a calculation with all the electrons."}, "notes": ["Sites are numbered by element in the order of the structure's list, and are given only where an element's atoms differ by 0.05 e or more.", "A Bader charge is not an oxidation state: in a salt it's usually smaller, and in an alloy it also counts how the atoms share the space.", "Our own script averages the atoms' charges, and gives any maximum of the density on a bond between two like atoms of a non-metal or metalloid to those atoms.", "Electrons between the atoms, as in an electride, count as an atom's unless the density has a maximum there.", "The values leave out spin–orbit coupling."], "values": {"mean_charges_e": {"Sr": 1.42, "Ir": -0.76, "Pt": -1.11, "Ge": 0.31}, "charges_of_unlike_sites_e": {"Pt1": -0.82, "Pt2": -1.25, "Ge1": 0.36, "Ge2": 0.36, "Ge3": 0.27}, "mean_basin_volumes_Å3": {"Sr": 17.2, "Ir": 22.5, "Pt": 23.8, "Ge": 16.0}}, "structure": {"cell": {"a": 4.277, "c": 10.525}, "sites": [["Sr", "2g", 0, 0.5, 0.2538], ["Ir", "1a", 0, 0, 0], ["Pt", "1b", 0.5, 0.5, 0], ["Pt", "2g", 0, 0.5, 0.6276], ["Ge", "1c", 0.5, 0.5, 0.5], ["Ge", "1d", 0, 0, 0.5], ["Ge", "2g", 0, 0.5, 0.8701]], "relaxed_in": "r²SCAN", "starting_structure": "a calculated one from the Alexandria database"}, "ground_state": {"method": "r²SCAN", "program": "our DFT code", "energy_above_hull_meV_per_atom": 19, "magnetic_order": "none"}, "run_times": {"this_property": ["Our DFT code, r²SCAN single point with Bader charges (10 atoms, 432 k-points): 45 s on 4 vCPUs (AMD EPYC)."]}}